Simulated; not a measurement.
{"formula": "Sr2FeRuO6", "space_group": "C2/m", "property": "surface energy and band edges", "of": {"face": "(2 0 -1)", "terminations": ["half a plane of Fe, with SrO2 at 1.09 Å beneath it as cut", "half a plane of Fe, with O at 0.99 Å beneath it as cut"]}, "method": {"name": "r²SCAN+U (U = 2.5 eV on Fe) on a slab, with HSE06 for the band edges that are marked so", "program": "dft", "known_error": "Magnets with a gap are untested, and on ten faces of other crystals ionisation energies were on average 0.8 eV too low in r²SCAN and 0.4 eV off in HSE06, and up to 1.7 and 1.1 too low. No slab in those tests had a U."}, "notes": ["The slab was started in the crystal's magnetic order, and no other was tried at the face.", "The band edges are the crystal's own, and leave out the face's states in the gap, which either side may hold.", "The moments are sizes, for each element's outermost atoms, however deep those lie. Each is within a sphere whose radius is about 0.4 of its atom's shortest bond, so a change in that bond at the face changes the value by that alone.", "The cut leaves half of one plane on each side, and a face that ends in a whole plane can have very different values.", "The cut breaks 22.5 Sr–O (2.60 to 3.04 Å) and 11.3 Fe–O (1.98 to 2.02 Å) bonds per nm², for the two new faces together.", "The slab's two sides differ, so its energy and stress are their means, and any pair of numbers is in the order of the terminations.", "With a U, the d or f electrons at a face may have several states, and no other was sought.", "The slab is bare and stoichiometric. A learned potential (PET-OMat) chose its cut and starting positions, from which r²SCAN+U relaxed it, with its middle held. A reconstruction may have been missed.", "The remaining notes are on the crystal's structure and ground state.", "r²SCAN+U can choose the wrong magnetic order, or give one to a crystal that really has none."], "caution": "Some of these results are doubtful; see the notes after them.", "values": {"mean_surface_energy_J_per_m2": 1.46, "ionisation_energy_eV": [4.01, 4.12], "electron_affinity_eV": [2.85, 2.96], "ionisation_energy_hse06_eV": [4.87, 4.96], "electron_affinity_hse06_eV": [2.5, 2.59], "filled_surface_states_above_valence_top_eV": 0.55, "mean_tensile_surface_stress_averaged_over_directions_N_per_m": -1.1, "outer_atoms_move_out_from_slab_middle_A": [{"Fe": -0.45}, {"Fe": -0.43}], "moment_within_spheres_of_topmost_atoms_μB": [{"Fe": 3.45, "Ru": 1.34}, {"Fe": 3.42, "Ru": 1.35}], "their_moment_within_spheres_in_the_crystal_μB": [{"Fe": 3.92, "Ru": 1.52}, {"Fe": 3.92, "Ru": 1.52}]}, "structure": {"cell": {"a": 9.604, "b": 5.537, "c": 5.577, "beta": 125.46}, "sites": [["Sr", "4i", 0.2498, 0, 0.7485], ["Fe", "2a", 0, 0, 0], ["Ru", "2d", 0, 0.5, 0.5], ["O", "4i", 0.2532, 0, 0.2094], ["O", "8j", 0.0226, 0.2526, 0.2765]], "relaxed_in": "r²SCAN+U (U = 2.5 eV on Fe)", "starting_structure": "a calculated one from the Alexandria database", "slab": {"atoms": 100, "thickness_A": 22.7, "surface_cell": {"a": 5.55, "b": 9.59, "gamma": 90.1}}}, "ground_state": {"method": "r²SCAN+U", "program": "dft", "energy_above_hull_meV_per_atom": 0, "magnetic_order": "antiferromagnetic"}, "notes_on_the_results": {"notes": ["The surface stress isn't converged with thickness: a thinner slab gives -0.8 N/m.", "The remaining notes are on the crystal's structure and ground state.", "In its magnetic order, a distortion strains the crystal by up to 0.2% and shifts atoms by up to 0.06 Å, which is averaged out in the structure that is given.", "The crystal has moments on Ru, which has no U, and in our tests on such compounds the gap in r²SCAN+U was typically a third of HSE06's.", "The ground state leaves out spin–orbit coupling, which is strong on Ru, and can change or remove the moments, and with them the order and any gap."]}, "run_times": {"this_property": ["The learned potential PET-OMat, first guess at the structure, which DFT may not use (20 atoms): 10 s on 4 vCPUs (AMD EPYC).", "The learned potential PET-OMat, screening and relaxations of candidate slabs, 4 runs: from 66 s (at most 96 atoms, 1 face) to 4.3 min (at most 200 atoms, 1 face) on 16 vCPUs, summing to 11 min.", "r²SCAN+U single point, 28 runs (spin-polarised): from 26 s (20 atoms, 72 k-points) to 50 min (100 atoms, 60 k-points, cell with vacuum) on 16 vCPUs, summing to 5.9 h.", "r²SCAN+U single point, 2 runs (100 atoms, 60 k-points, spin-polarised, cell with vacuum): 21 to 29 min each on 32 vCPUs (Intel Xeon).", "r²SCAN+U relaxation in a fixed cell, 12 runs (spin-polarised, cell with vacuum): from 2.2 min (60 atoms, 6 k-points, 10 steps) to 53 min (100 atoms, 28 k-points, 18 steps) on 16 vCPUs (Intel Xeon), summing to 2.7 h.", "HSE06 single point (20 atoms, 32 k-points, spin-polarised): 62 s on 16 vCPUs (AMD EPYC).", "r²SCAN+U single point with band energies, 3 runs (spin-polarised): from 17 s (20 atoms, 32 k-points, bands at 1 k-point) to 26 min (100 atoms, 60 k-points, bands at 22 k-points, cell with vacuum) on 16 vCPUs (Intel Xeon), summing to 47 min.", "HSE06 single point, 4 runs (60 atoms, 12 k-points, spin-polarised, cell with vacuum): 11 to 25 min each on 16 vCPUs, summing to 67 min.", "Together these used 198 vCPU-hours.", "These runs were for 6 cuts of its faces together."]}}